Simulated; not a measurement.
{"formula": "Cu2InSe2S", "space_group": "Cc", "property": "orbital make-up of the electronic states", "method": {"name": "r²SCAN, with Löwdin's projections of the states", "program": "our DFT code", "known_error": "In our tests on 61 crystals, our DFT code and VASP agreed within 0.05 eV on a centre and 1 point on a share nine times in ten, but another choice of orbitals often changes a share by 10 to 60% of itself, and typically moves a centre by 0.1 eV, or by 0.3 for an early metal's d and 0.7 for a metal's p."}, "notes": ["Our DFT code projects the states on free atoms' orbitals, made orthogonal by Löwdin's method, and our own script averages over energy, so counts and shares are approximate.", "A shell's centre is the mean energy of the middle 80% of its filled states, over all its element's atoms, and its marks are the means around their 10% and 90% points. Its count includes its share of the bonds, so a formally empty shell has one too.", "Energies are from the Fermi level, and states are counted down to −12 eV, or −17 for In 5s, In 5p, Se 4p and S 3p. A shell may have gaps between its marks, so its centre is a mean and needn't be a level. Weight in a distant band can pull a mark far out, and the centre too.", "Densities of states are of both spins, and are converged to about 5%, except beside narrow peaks and in dips. Those at the Fermi level are averaged over about 0.1 eV, so beside a steep edge they take in its tail.", "The rest of the states lies in shells that aren't named, such as most elements' outer s, or in no orbital, as between the atoms. Most metals' empty p shells aren't projected on, so their neighbours' counts and shares take in part of that weight.", "These states are calculated without spin–orbit coupling, which would split In 5p and Se 4p."], "structure": {"cell": {"a": 6.867, "b": 11.874, "c": 6.803, "beta": 109.13}, "sites": [["Cu", "4a", 0, 0.0886, 0], ["Cu", "4a", 0.0327, 0.246, 0.483], ["In", "4a", 0.0203, 0.4058, 0.0096], ["Se", "4a", 0.3757, 0.0958, 0.1038], ["Se", "4a", 0.4181, 0.4154, 0.1314], ["S", "4a", 0.3806, 0.2632, 0.6319]], "relaxed_in": "r²SCAN", "starting_structure": "a calculated one from the Open Quantum Materials Database"}, "values": {"filled_shells": {"Cu 3d": {"electrons_per_atom": 9.6, "centre_eV": -2.17, "lower_mark_eV": -3.8, "upper_mark_eV": -0.9}, "In 5s": {"electrons_per_atom": 1.0, "centre_eV": -6.42, "lower_mark_eV": -13.0, "upper_mark_eV": -2.6}, "In 5p": {"electrons_per_atom": 1.6, "centre_eV": null, "lower_mark_eV": null, "upper_mark_eV": -1.3}, "Se 4p": {"electrons_per_atom": 4.7, "centre_eV": -3.24, "lower_mark_eV": -5.5, "upper_mark_eV": -0.7}, "S 3p": {"electrons_per_atom": 4.8, "centre_eV": -3.72, "lower_mark_eV": -5.5, "upper_mark_eV": -0.8}}, "states_at_the_fermi_level_per_eV_per_atom": 0.48, "mean_states_per_eV_per_atom_in_ranges_from_the_fermi_level": {"−1.5 to 0 eV": 0.91, "−0.3 to 0 eV": 0.57, "0 to 0.3 eV": 0.43, "0 to 1.5 eV": 0.11}, "shares_at_the_fermi_level_percent": {"Cu 3d": 41, "Se 4p": 35, "S 3p": 18, "In 5p": 2, "the rest": 4}, "states_at_the_fermi_level_per_eV_per_atom_of_its_element": {"Cu 3d": 0.59, "In 5s": 0.012, "In 5p": 0.049, "Se 4p": 0.51, "S 3p": 0.52}}, "ground_state": {"method": "r²SCAN", "program": "our DFT code", "energy_above_hull_meV_per_atom": 4, "magnetic_order": "none"}, "notes_on_the_results": {"notes": ["Part of In 5p lies far down, among the s bands, which pull its lower mark down to −13.4 eV, and can pull its centre too, which comes out at −5.86 eV, so neither is given as a value.", "Within 1.5 eV of the Fermi level the density of states, per eV and atom and averaged over about 0.1 eV, is highest (1.28) at −1.40 eV. It stays above half of that from −2.33 to −0.23 eV, which reaches beyond those 1.5 eV. Unaveraged, it is under 0.002, as in a gap or a very light band, from about +0.63 to +1.38 eV."]}, "run_times": {"this_property": ["Our DFT code, r²SCAN single point with density of states (12 atoms, 6×6×6 k-mesh, 1,440-point k-mesh for the density of states): 2.0 min on 16 vCPUs (AMD EPYC)."]}}